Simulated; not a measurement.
{"formula": "BS2", "space_group": "P2_1/c", "property": "point defect", "of": {"defect": "As on S's site", "site": ["S", "4e", 0.3886, 0.7393, 0.7845]}, "method": {"name": "r²SCAN+rVV10 supercell at one k-point, searched from several starting structures in PBEsol, corrected for its size, and set against HSE06's band edges", "program": "VASP 6.6.1, with our DFT code for the band edges and the permittivity, and pydefect 0.10.1 for the correction", "known_error": "Twenty-four acceptors' levels were 0.26 eV from measured ones on average, and mostly too deep; formation energies were 0.5 eV off for Schottky and Frenkel pairs, nearly all in halides, and a like calculation of neutral oxygen vacancies was 0.8 eV off."}, "notes": ["Charges from +1 to −1 were calculated, in a supercell of 72 atoms whose images lie 10.5 Å apart. There, at one mean-value k-point, away from Γ, VASP relaxed twelve defect structures with PBEsol, and then, with r²SCAN+rVV10, the best at each charge that the defect held. A relaxation stops, often at its first step in the second functional, once it is predicted to gain under 4 meV more in the first or 8 meV in the second, and that gain is counted. One that runs out of steps may have up to 50 meV left. The size correction (after Kumagai and Oba) uses a static permittivity of 2.9 to 6.7 by axis. Of three sites it is on the one that is lowest at a charge of −1, by 0.82 and 0.83 eV in PBEsol. Its other charges were started only there, and on another site its levels may differ. Of the four sites that S has, only three were calculated.", "The remaining notes are on the crystal's structure and ground state.", "The gap in r²SCAN+rVV10 is typically 20 to 30% too narrow, by our tests."], "caution": "Some of these results are doubtful; see the notes after them.", "structure": {"cell": {"a": 6.806, "b": 10.544, "c": 7.683, "beta": 117.68}, "sites": [["B", "4e", 0.02, 0.1344, 0.2516], ["B", "4e", 0.1728, 0.6334, 0.7655], ["S", "4e", 0.0832, 0.1977, 0.759], ["S", "4e", 0.2451, 0.5857, 0.2753], ["S", "4e", 0.245, 0.0329, 0.2728], ["S", "4e", 0.3886, 0.7393, 0.7845]], "relaxed_in": "r²SCAN+rVV10", "starting_structure": "a calculated one from the Materials Cloud three-dimensional crystals database, as copied in the data set Massive Atomic Diversity"}, "values": {"host_band_gap_eV": 3.27, "stable_charges": [1, 0, -1], "transition_levels": [{"charges": "+1/0", "above_valence_band_eV": 0.53, "below_conduction_band_eV": 2.74}, {"charges": "0/-1", "above_valence_band_eV": 2.14, "below_conduction_band_eV": 1.13}], "formation_energy_with_fermi_level_at_valence_band_top_eV": {"+1": 0.7, "0": 1.22, "-1": 3.36}, "formation_energy_with_fermi_level_in_mid_gap_eV": 1.22, "growth_for_these_energies": {"favours_the_defect": "most", "chemical_potentials_from_elements_at_0_K_eV": {"As": -0.18, "S": -0.3}, "in_equilibrium_with": ["solid B₂S₃ from Alexandria", "solid B₃AsS₆ from our own calculations"]}, "unpaired_electrons": {"+1": 0, "0": 1, "-1": 0}, "capture_of_a_carrier": {"charge_before": -1, "captures": "hole", "zero_phonon_line_eV": 2.14, "relaxation_energy_eV": 0.15, "mean_phonon_energy_meV": 87, "huang_rhys_factor": null, "classical_barrier_to_nonradiative_capture_eV": 6.5, "emission_peak_if_radiative_eV": 1.99, "emission_width_at_300_K_eV": 0.28}}, "ground_state": {"method": "r²SCAN+rVV10", "program": "our DFT code", "energy_above_hull_meV_per_atom": 0, "magnetic_order": "none"}, "notes_on_the_results": {"notes": ["Aligned by the mean electrostatic potential, HSE06's valence-band top lies 0.38 eV below r²SCAN+rVV10's, and its conduction-band bottom 0.23 eV above r²SCAN+rVV10's, whose gap is 2.65 eV with the supercell's settings. Unless it is said below, a deep level stays put while those edges move, so its depth changes by that edge's shift.", "At a charge of −1, it has 1 B at 1.93 Å and 1 S at 2.25 Å, where S had 1 B at 1.80 Å and 1 S at 2.07 Å. At a charge of 0, with one unpaired electron and 60% of the atoms' spin on one As, it has 1 B at 2.00 Å and 1 S at 2.21 Å, where S had 1 B at 1.80 Å and 1 S at 2.07 Å. At a charge of +1, it has 1 B at 2.06 Å and 1 S at 2.19 Å, where S had 1 B at 1.80 Å and 1 S at 2.07 Å, and lies 0.3 Å off the site, and one S atom has moved 1.3 Å towards the defect's site.", "At a charge of −1 the defect can capture a hole from the valence-band top, which frees 2.14 eV. The atoms then move, by 2.5 amu^½ Å in mass-weighted distance, and give 0.15 eV to phonons, so the emission peaks at 1.99 eV. Of that relaxation, 0.03 eV is the correction for the cell's size, mostly for the ions' polarisation beyond it. The motion and its forces are only those within the cell. By the forces that set off that motion, the phonons' mean energy is 87 meV, and so the Huang–Rhys factor is 1.7. That makes the band 0.27 eV wide at half its height in the cold, and 0.28 eV at 300 K. The two states' parabolas cross 6.5 eV up, which is the classical barrier to capture without light. Any error in HSE06's gap passes into these energies. Stiff modes rule the phonons' mean energy, and far softer ones the atoms' motion, so that Huang–Rhys factor can't be trusted. In our tests in GaN, this method's emission peaks were 0.15 to 0.9 eV too low.", "Only the nearest neighbours are listed, so longer bonds may be left out. HSE06 often makes so wide a gap too narrow, by a few tenths of an eV or, in the widest, by over 2 eV, so levels may lie further from one edge or both than is given, and one just inside the true gap may be missed. The edges' error also passes into the formation energies of charged states, and of those with a shallow or localised carrier."]}, "run_times": {"this_property": ["Our DFT code, r²SCAN single point (24 atoms, 24 k-points): 14 s on 4 vCPUs (AMD EPYC).", "Our DFT code, r²SCAN single point (24 atoms, 90 k-points): 12 s on 16 vCPUs (AMD EPYC).", "Our DFT code, r²SCAN single point with band energies, 3 runs (24 atoms, 24 k-points): from 9 s (bands at 43 k-points) to 16 s (bands at 73 k-points) on 16 vCPUs (AMD EPYC), summing to 35 s.", "Our DFT code, HSE06 single point with band energies (24 atoms, 24 k-points, bands at 3 k-points): 82 s on 32 vCPUs (AMD EPYC).", "Our DFT code, r²SCAN single point with band energies (24 atoms, 48 k-points, bands at 4 k-points): 9 s on 16 vCPUs (AMD EPYC).", "Our DFT code, r²SCAN DFPT Γ-point phonons, permittivity and Born charges with their ground state (24 atoms, 32 k-points, further k-points of its own for the field's response): 64 s on 16 vCPUs (AMD EPYC).", "pydefect, finite-size charge corrections, 12 runs: 2 to 4 s each on 4 vCPUs (AMD EPYC), summing to 32 s.", "Its runs, timed or not, include those on the perfect crystal, and any on an element, but not those behind its hull of competing phases."]}}